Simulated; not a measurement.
{"formula": "PdP2", "space_group": "Pa-3", "property": "band gap", "method": {"name": "HSE06, without phonons or spin–orbit coupling, but for the values that name the coupling", "program": "dft", "known_error": "In our tests on nine compounds of Pd, Pt or Ir without moments, none an oxide, fluoride or chloride, HSE06 missed the measured gap by 0.3 eV on average, either way."}, "notes": ["HSE06's band edges were sought on its k-mesh, at points where the ground state's bands lie at or near their edges, and where its own levels pointed to a narrower gap. So a place that symmetry doesn't fix is usually taken from those bands, and is only rough.", "Coordinates of k are in the reciprocal axes of the conventional cell."], "structure": {"cell": {"a": 5.741}, "sites": [["Pd", "4a", 0, 0, 0], ["P", "8c", 0.3907, 0.3907, 0.3907]], "relaxed_in": "r²SCAN", "starting_structure": "a calculated one from the Alexandria database"}, "values": {"band_gap_eV": 0.37, "gap_type": "indirect", "valence_top_at": "near k = (0.39, 0, 0.38)", "conduction_bottom_at": "R", "least_direct_gap_eV": 1.09, "least_direct_gap_at": "near k = (0.4, 0, 0.36)", "band_gap_with_spin_orbit_eV": 0.36}, "measured": ["Measured on PdP2 (C2/c): band gap 0.65 eV."], "ground_state": {"method": "r²SCAN", "program": "dft", "energy_above_hull_meV_per_atom": 59, "band_gap_eV": 0.17, "magnetic_order": "none"}, "notes_on_the_results": {"notes": ["The gap with spin–orbit coupling is HSE06's, less the 0.01 eV that the coupling takes from the gap in r²SCAN on this structure.", "The remaining notes are on the crystal's structure and ground state.", "The crystal lies 59 meV per atom above another structure of this formula, one from the Materials Project in space group C2/c."]}, "run_times": {"this_property": ["HSE06 single point with band energies (12 atoms, 5×5×5 k-mesh, bands at 4 k-points): 19 s on 16 vCPUs (AMD EPYC).", "r²SCAN+SOC single point with band energies (12 atoms, 5×5×5 k-mesh, with a search for the band edges over many further k-points): 7 s on 16 vCPUs (AMD EPYC).", "Together these used 6.9 vCPU-minutes.", "Of these, the runs added for a study of the band edges with spin–orbit coupling (methods run: r²SCAN+SOC) used 1.9 vCPU-minutes.", "A calculation may also rest on runs that weren't added for it."]}}